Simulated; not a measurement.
{"material": "amorphous SiO₂/largely crystalline HfO₂ with an oxide layer of 50% Mo and 50% Y", "family": "dipole layers between amorphous silica and largely crystalline hafnia", "design": {"dopant": "Y", "codopant": "Mo", "share": 50}, "added_cations_1e14_per_cm2": {"Mo": 3.63, "Y": 3.63}, "method": "Learned potentials made this structure. NEP89 quenched the two films, and PET-MAD relaxed them, and then, with every mass set to 25 u, melted the middle of the stack at 5000 K, held it at 3200 K for 4.5 ps, cooled it to 1400 K in 9 ps and then to 100 K, and relaxed it. r²SCAN at 500 eV (PAW, Γ point, dipole correction) then relaxed it for up to 12 steps, towards 0.12 eV/Å. Atoms tagged 0 stayed where the potentials put them, and those tagged 2 moved as one body. The undoped stacks' and crystalline oxides' values were calculated beforehand in the DFT code, with the same PAW files. A threshold shift is the vacuum step of a blank, which is the same stack with a layer of HfO₂, less this stack's.", "check_against_measurements": "This method missed its check: for six elements, differences between mean shifts were 0.32 V off, where 0.25 was allowed and predicting no change gives 0.44. That supports a large change's direction, and not its size. The other quantities are unchecked. No measured shift was compared for Mo. Measured with Y alone, in other stacks: −0.14 V for 0.1 nm of its oxide, and −0.22 V for 0.7 nm (Zheng et al., IEEE Transactions on Electron Devices, 2022).", "limits": "There is no silicon channel, gate metal or fixed charge, and the layer was put at the interface by hand. The potentials have no explicit long-range electrostatics. PET-MAD's energies favour large dipoles more than r²SCAN's do, so it probably exaggerates differences between layers. The slab's free faces can set its gap. The melt's height is fixed by an assumed volume for each oxide, which the added thickness mostly repeats.", "note": "This is one small glass. Its step scatters from glass to glass by 0.6 to 1.2 V, depending on the layer, so only the mean of many is a prediction. A state's shares are as the DFT code divides it among the atoms, and another division would give other shares.", "zero_of_the_shifts": "The blank only adds HfO₂ to HfO₂, which should shift nothing, yet its vacuum step lies 0.26 ± 0.05 V from that of the stack with no layer, for an unknown cause. So the zero of these shifts is unsure by about that much, and those from the blank were mostly more negative than the measured ones. This layer's mean shift is negative from the blank and positive from the stack with no layer, so the calculation doesn't show which way it moves a threshold.", "threshold_shift_of_all_cells_V": {"mean": -0.226, "standard_error": 0.074, "cells": 128, "mean_from_the_stack_with_no_layer": 0.039}, "r2SCAN": {"vacuum_step_hafnia_less_silica_eV": -0.618, "slab_gap_eV": 2.248, "highest_filled_state_shares": {"O": 0.96, "Si": 0.0, "Hf": 0.04, "Mo": 0.0, "Y": 0.0}, "lowest_empty_state_shares": {"O": 0.4, "Si": 0.01, "Hf": 0.02, "Mo": 0.57, "Y": 0.01}, "threshold_shift_V": -0.389, "largest_force_left_eV_per_angstrom": 0.081, "dopants": {"Mo": {"effective_coordination_number": 4.11, "oxygen_bond_angstrom": 1.8, "share_of_its_oxygens_on_Si": 0.35, "share_of_its_oxygens_on_Hf": 0.24}, "Y": {"effective_coordination_number": 5.46, "oxygen_bond_angstrom": 2.299, "share_of_its_oxygens_on_Si": 0.39, "share_of_its_oxygens_on_Hf": 0.5}}, "Si_O_Si_bridges": 41, "oxygens_on_one_Si": 14, "O_O_bonds": 0}, "structure_from_the_learned_potentials": {"cell_angstrom": [10.5, 10.5, 30.0], "elements": "O Si O Si O O O O O O Si O Si O O O O Si O Si O O O Si O O Si O O O O Si Si Si O O Si O Si O O O O O O O Si Si Si O Si O Si Si O Si O O O O Si O Si Si O O O O O O Si O O Hf O O Hf Hf Hf Hf O Hf O O Hf O Hf Hf Hf Hf O Hf O O O Hf O O Hf Hf O O O O O O O O O O O Hf Hf O O O O O Hf O Hf Hf O Hf Hf O O O Hf O O O O O O O Hf O O O O O O O Mo O Mo Y Y Mo O O O Mo O O O O O O Y O O O Y O O O O O", "tags": "01110011101001001010010001100110000011100011000111010000011110111111101121121222211212222111122112211222212212121121222121121112222112111112121111111111111111111111111111", "positions_angstrom": [[3.092, 1.121, 7.569], [0.656, 9.412, 10.195], [5.444, 5.762, 9.512], [5.995, 8.46, 11.08], [2.183, 6.984, 5.778], [3.866, 6.94, 7.818], [1.673, 2.342, 9.407], [10.11, 8.339, 9.581], [1.251, 1.659, 11.792], [9.058, 6.115, 8.487], [4.668, 3.211, 16.386], [5.565, 9.463, 7.41], [1.804, 0.98, 8.534], [0.321, 6.008, 10.551], [3.583, 2.873, 5.755], [0.832, 9.074, 6.416], [9.091, 2.388, 10.701], [8.568, 6.41, 6.976], [1.847, 10.084, 9.319], [7.041, 9.083, 7.972], [3.903, 4.361, 8.052], [1.562, 8.736, 11.334], [1.005, 6.893, 8.089], [4.42, 4.039, 6.538], [9.868, 6.897, 6.087], [4.326, 8.249, 11.409], [5.312, 1.998, 10.901], [9.535, 0.22, 5.408], [8.294, 2.97, 8.037], [9.771, 0.859, 13.082], [5.246, 1.748, 16.831], [8.001, 0.454, 5.941], [0.483, 0.132, 6.143], [3.167, 1.306, 5.964], [6.786, 10.088, 5.203], [8.024, 4.979, 6.354], [1.781, 5.662, 11.175], [5.625, 4.756, 11.908], [6.463, 5.538, 10.72], [7.524, 7.674, 7.218], [7.779, 2.079, 5.762], [0.487, 0.898, 7.59], [6.66, 8.9, 9.605], [9.9, 4.339, 15.475], [7.997, 10.326, 7.47], [5.934, 3.531, 6.744], [3.774, 6.914, 6.174], [7.954, 3.072, 9.686], [2.187, 2.688, 10.895], [5.003, 4.32, 17.454], [7.532, 3.424, 6.686], [2.356, 6.58, 12.386], [3.947, 5.738, 8.925], [5.308, 9.598, 5.813], [4.627, 8.132, 5.462], [0.841, 7.464, 6.565], [4.285, 0.281, 5.396], [6.44, 2.42, 9.828], [5.165, 0.402, 11.066], [10.103, 0.049, 10.6], [10.044, 1.327, 11.576], [4.343, 5.45, 5.71], [10.347, 6.784, 9.212], [2.841, 8.161, 12.176], [7.711, 4.599, 10.264], [0.175, 9.65, 15.124], [1.777, 4.103, 11.532], [2.83, 5.9, 10.0], [6.836, 0.635, 14.294], [1.712, 0.873, 5.331], [5.474, 8.402, 16.606], [3.808, 2.614, 10.843], [3.746, 3.127, 22.79], [6.454, 8.44, 19.315], [5.18, 5.621, 19.944], [8.946, 8.374, 24.745], [1.364, 8.759, 19.462], [10.243, 3.122, 24.373], [2.332, 8.375, 23.272], [4.995, 3.123, 24.375], [6.466, 10.123, 22.983], [8.836, 3.219, 20.554], [5.455, 0.591, 19.805], [8.995, 6.622, 22.787], [9.092, 10.029, 20.616], [8.946, 1.376, 24.745], [10.243, 6.622, 24.373], [10.244, 10.122, 24.374], [7.58, 1.373, 23.269], [0.892, 5.747, 18.228], [2.5, 8.44, 21.178], [6.448, 5.187, 18.494], [3.073, 3.06, 16.166], [8.995, 10.122, 22.788], [3.697, 8.376, 24.748], [3.697, 0.472, 17.49], [7.894, 9.852, 19.07], [3.696, 4.879, 24.749], [2.33, 4.876, 23.273], [3.642, 6.549, 20.663], [0.432, 2.129, 16.659], [0.887, 4.873, 24.795], [3.696, 1.376, 24.748], [8.946, 4.874, 24.746], [1.218, 6.625, 22.984], [1.496, 3.935, 18.223], [8.996, 3.123, 22.787], [6.14, 8.372, 24.793], [9.712, 6.368, 17.2], [6.468, 3.122, 22.984], [7.54, 3.372, 18.916], [4.994, 10.122, 24.374], [2.068, 2.962, 20.024], [7.741, 8.441, 21.151], [6.139, 1.372, 24.796], [7.672, 6.771, 19.177], [1.217, 3.123, 22.986], [1.218, 10.125, 22.985], [7.581, 4.873, 23.27], [8.144, 1.364, 20.982], [2.33, 1.374, 23.274], [8.943, 6.633, 20.701], [10.248, 8.243, 20.581], [7.58, 8.373, 23.27], [3.967, 10.272, 20.717], [10.163, 5.381, 19.777], [3.027, 9.781, 18.976], [3.746, 10.124, 22.79], [4.994, 6.622, 24.373], [6.466, 6.622, 22.983], [3.746, 6.626, 22.789], [2.551, 4.794, 21.016], [1.386, 2.935, 14.319], [0.888, 8.373, 24.797], [5.601, 9.723, 17.661], [2.583, 1.284, 21.155], [0.131, 0.049, 17.054], [5.187, 6.203, 14.269], [1.581, 5.478, 16.166], [0.888, 1.372, 24.797], [0.154, 2.638, 20.24], [6.139, 4.872, 24.795], [4.924, 8.348, 20.549], [3.057, 1.894, 18.628], [5.651, 0.46, 13.037], [6.769, 7.012, 11.311], [5.94, 4.794, 13.746], [6.952, 1.147, 18.244], [1.483, 0.533, 13.974], [1.274, 3.558, 15.941], [5.718, 7.242, 17.755], [5.295, 3.494, 14.884], [0.091, 10.425, 19.18], [8.866, 5.787, 15.752], [7.641, 4.983, 13.956], [8.712, 0.216, 16.665], [7.326, 5.372, 16.531], [4.076, 0.539, 13.749], [3.919, 8.466, 16.194], [2.282, 6.876, 19.101], [1.957, 8.063, 15.601], [7.906, 4.909, 21.204], [2.585, 8.892, 13.599], [0.872, 8.535, 17.496], [8.387, 9.54, 14.783], [5.931, 2.247, 12.43], [2.191, 0.203, 16.203], [9.058, 7.22, 14.719], [6.496, 9.311, 12.422], [6.638, 8.529, 15.53]]}, "structure_after_r2SCAN": {"cell_angstrom": [10.5, 10.5, 30.0], "elements": "O Si O Si O O O O O O Si O Si O O O O Si O Si O O O Si O O Si O O O O Si Si Si O O Si O Si O O O O O O O Si Si Si O Si O Si Si O Si O O O O Si O Si Si O O O O O O Si O O Hf O O Hf Hf Hf Hf O Hf O O Hf O Hf Hf Hf Hf O Hf O O O Hf O O Hf Hf O O O O O O O O O O O Hf Hf O O O O O Hf O Hf Hf O Hf Hf O O O Hf O O O O O O O Hf O O O O O O O Mo O Mo Y Y Mo O O O Mo O O O O O O Y O O O Y O O O O O", "tags": "01110011101001001010010001100110000011100011000111010000011110111111101121121222211212222111122112211222212212121121222121121112222112111112121111111111111111111111111111", "positions_angstrom": [[3.092, 1.121, 7.569], [0.69, 9.381, 10.199], [5.402, 5.687, 9.599], [6.048, 8.414, 11.005], [2.183, 6.984, 5.778], [3.866, 6.94, 7.818], [1.7, 2.33, 9.418], [10.119, 8.339, 9.575], [1.298, 1.635, 11.8], [9.058, 6.115, 8.487], [5.363, 3.096, 16.307], [5.565, 9.463, 7.41], [1.804, 0.98, 8.534], [0.313, 6.018, 10.565], [3.583, 2.873, 5.755], [0.832, 9.074, 6.416], [9.103, 2.319, 10.702], [8.568, 6.41, 6.976], [1.852, 10.082, 9.308], [7.041, 9.083, 7.972], [3.903, 4.361, 8.052], [1.634, 8.669, 11.282], [1.005, 6.893, 8.089], [4.42, 4.039, 6.538], [9.868, 6.897, 6.087], [4.4, 8.12, 11.214], [5.333, 1.915, 10.862], [9.535, 0.22, 5.408], [8.294, 2.97, 8.037], [9.816, 0.846, 13.126], [5.94, 1.636, 16.724], [8.001, 0.454, 5.941], [0.483, 0.132, 6.143], [3.167, 1.306, 5.964], [6.786, 10.088, 5.203], [8.024, 4.979, 6.354], [1.779, 5.647, 11.164], [5.844, 4.797, 12.057], [6.517, 5.501, 10.732], [7.524, 7.674, 7.218], [7.779, 2.079, 5.762], [0.487, 0.898, 7.59], [6.718, 8.923, 9.577], [10.608, 4.363, 15.189], [7.997, 10.326, 7.47], [5.934, 3.531, 6.744], [3.774, 6.914, 6.174], [7.961, 3.006, 9.684], [2.221, 2.678, 10.907], [5.694, 4.211, 17.368], [7.532, 3.424, 6.686], [2.44, 6.551, 12.343], [3.947, 5.738, 8.925], [5.308, 9.598, 5.813], [4.627, 8.132, 5.462], [0.841, 7.464, 6.565], [4.285, 0.281, 5.396], [6.442, 2.352, 9.762], [5.132, 0.338, 11.046], [10.154, 0.0, 10.677], [10.087, 1.298, 11.623], [4.343, 5.45, 5.71], [10.347, 6.78, 9.215], [2.963, 8.106, 12.048], [7.724, 4.534, 10.238], [0.7, 9.704, 15.055], [1.763, 4.089, 11.514], [2.775, 5.863, 9.94], [7.119, 0.542, 14.189], [1.712, 0.873, 5.331], [6.16, 8.373, 16.476], [3.846, 2.608, 10.884], [4.474, 3.027, 22.635], [7.15, 8.35, 19.169], [5.89, 5.547, 19.787], [9.675, 8.273, 24.589], [2.059, 8.682, 19.316], [10.972, 3.022, 24.218], [3.06, 8.275, 23.117], [5.724, 3.023, 24.219], [7.195, 10.023, 22.827], [9.593, 3.159, 20.402], [6.228, 0.437, 19.782], [9.724, 6.522, 22.632], [9.786, 9.929, 20.467], [9.674, 1.275, 24.589], [10.972, 6.522, 24.217], [10.973, 10.022, 24.218], [8.309, 1.273, 23.114], [1.582, 5.6, 18.127], [3.195, 8.345, 21.018], [7.18, 5.081, 18.357], [3.779, 2.95, 16.005], [9.724, 10.021, 22.632], [4.426, 8.276, 24.593], [4.388, 0.308, 17.287], [8.622, 9.729, 18.91], [4.425, 4.779, 24.594], [3.059, 4.776, 23.118], [4.342, 6.452, 20.5], [1.101, 2.066, 16.408], [1.616, 4.773, 24.64], [4.425, 1.276, 24.592], [9.675, 4.774, 24.59], [1.947, 6.525, 22.829], [2.202, 3.799, 18.045], [9.725, 3.023, 22.631], [6.868, 8.272, 24.638], [10.491, 6.285, 17.022], [7.197, 3.022, 22.829], [8.265, 3.298, 18.777], [5.723, 10.022, 24.219], [2.825, 2.83, 19.863], [8.44, 8.33, 20.996], [6.868, 1.272, 24.64], [8.375, 6.685, 18.999], [1.946, 3.023, 22.83], [1.946, 10.025, 22.829], [8.31, 4.773, 23.114], [8.891, 1.283, 20.771], [3.059, 1.274, 23.118], [9.626, 6.537, 20.543], [10.941, 8.127, 20.397], [8.309, 8.273, 23.114], [4.68, 10.145, 20.577], [10.808, 5.22, 19.618], [3.746, 9.674, 18.814], [4.474, 10.024, 22.634], [5.723, 6.522, 24.218], [7.195, 6.522, 22.827], [4.475, 6.526, 22.634], [3.263, 4.689, 20.83], [2.123, 2.929, 14.127], [1.617, 8.273, 24.642], [6.306, 9.658, 17.567], [3.306, 1.172, 20.994], [0.739, 0.055, 16.995], [5.722, 6.242, 14.497], [2.296, 5.356, 16.052], [1.617, 1.272, 24.642], [0.909, 2.556, 20.082], [6.868, 4.772, 24.64], [5.617, 8.233, 20.397], [3.78, 1.751, 18.442], [5.864, 0.424, 13.011], [6.884, 6.998, 11.202], [6.473, 4.902, 13.808], [7.644, 1.086, 18.21], [1.962, 0.593, 13.946], [2.003, 3.52, 15.768], [6.375, 7.184, 17.587], [6.04, 3.452, 14.837], [0.81, 10.383, 19.097], [9.573, 5.774, 15.581], [8.183, 5.126, 13.783], [9.32, 0.32, 16.614], [8.058, 5.302, 16.414], [4.337, 0.596, 13.823], [4.605, 8.607, 16.061], [2.952, 6.79, 18.938], [2.579, 8.19, 15.524], [8.601, 4.822, 21.048], [2.931, 8.914, 13.437], [1.482, 8.533, 17.372], [8.962, 9.718, 14.709], [6.098, 2.164, 12.317], [2.773, 0.065, 16.099], [9.737, 7.232, 14.609], [6.5, 9.245, 12.347], [7.308, 8.521, 15.395]]}, "run_times": ["melt and quench of 2 cells with the learned potential PET-MAD, 64 runs (170 atoms): 2,051 to 5,493 s each on 4 vCPUs (AMD EPYC, Intel Xeon).", "r²SCAN relaxation, 128 runs (170 atoms): 131 to 1,350 s each on 16 vCPUs (AMD EPYC, Intel Xeon).", "HSE06 single point, 4 runs (170 atoms): 487 to 845 s each on 16 vCPUs (AMD EPYC, Intel Xeon)."]}